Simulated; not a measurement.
{"formula": "Ba2RhIr", "space_group": "R3m", "property": "orbital make-up of the electronic states", "method": {"name": "r²SCAN+rVV10, with Löwdin's projections of the states", "program": "our DFT code", "known_error": "In our tests on 61 crystals, our DFT code and VASP agreed within 0.05 eV on a centre and 1 point on a share nine times in ten, but another choice of orbitals often changes a share by 10 to 60% of itself, and typically moves a centre by 0.1 eV, or by 0.3 for an early metal's d and 0.7 for a metal's p."}, "notes": ["Our DFT code projects the states on free atoms' orbitals, made orthogonal by Löwdin's method, and our own script averages over energy, so counts and shares are approximate.", "A shell's centre is the mean energy of the middle 80% of its filled states, over all its element's atoms, and its marks are the means around their 10% and 90% points. Its count includes its share of the bonds, so a formally empty shell has one too.", "Energies are from the Fermi level, and states are counted down to −12 eV, or −17 for Ba 5p. A shell may have gaps between its marks, so its centre is a mean and needn't be a level. Weight in a distant band can pull a mark far out, and the centre too.", "Densities of states are of both spins, and are converged to about 5%, except beside narrow peaks and in dips. Those at the Fermi level are averaged over about 0.1 eV, so beside a steep edge they take in its tail.", "The rest of the states lies in shells that aren't named, such as most elements' outer s, or in no orbital, as between the atoms. Most metals' empty p shells aren't projected on, so their neighbours' counts and shares take in part of that weight.", "The empty d shell of Ba is projected on for the shares, and not for the counts.", "The d shell of Ba is wide enough to take in part of the neighbours' states, so its weight at the Fermi level can be too high.", "These states are calculated without spin–orbit coupling, which would split Ba 5p and Ir 5d.", "The remaining notes are on the crystal's structure and ground state.", "The magnetic orders were compared without spin–orbit coupling, which is strong on Rh, and can change which is lowest.", "r²SCAN+rVV10 can give a metal moments that are too large, or that the real one lacks, and can choose the wrong order."], "structure": {"cell": {"a": 4.38, "c": 25.591}, "sites": [["Ba", "3a", 0, 0, 0], ["Ba", "3a", 0, 0, 0.1635], ["Rh", "3a", 0, 0, 0.4149], ["Ir", "3a", 0, 0, 0.7485]], "relaxed_in": "r²SCAN+rVV10", "starting_structure": "a calculated one from the Alexandria database"}, "values": {"filled_shells": {"Ba 5p": {"electrons_per_atom": 6.0, "centre_eV": -13.72, "lower_mark_eV": -13.9, "upper_mark_eV": -13.5}, "Rh 4d": {"electrons_per_atom": 8.5, "centre_eV": -2.48, "lower_mark_eV": -4.1, "upper_mark_eV": -0.7}, "Ir 5d": {"electrons_per_atom": 8.3, "centre_eV": -2.4, "lower_mark_eV": -3.9, "upper_mark_eV": -0.6}}, "states_at_the_fermi_level_per_eV_per_atom": 0.79, "mean_states_per_eV_per_atom_in_ranges_from_the_fermi_level": {"−1.5 to 0 eV": 1.12, "−0.3 to 0 eV": 0.86, "0 to 0.3 eV": 0.85, "0 to 1.5 eV": 0.81}, "shares_at_the_fermi_level_percent": {"Ir 5d": 33, "Rh 4d": 31, "Ba 5d": 23, "the rest": 13}, "states_at_the_fermi_level_per_eV_per_atom_of_its_element": {"Ba 5d": 0.37, "Rh 4d": 0.99, "Ir 5d": 1.05}}, "ground_state": {"method": "r²SCAN+rVV10", "program": "our DFT code", "energy_above_hull_meV_per_atom": 37, "magnetic_order": "ferromagnetic"}, "notes_on_the_results": {"notes": ["Within 1.5 eV of the Fermi level the density of states, per eV and atom and averaged over about 0.1 eV, is highest (1.51) at −1.05 eV. Within 1.5 eV of the Fermi level it is lowest (0.70) at +0.55 eV."]}, "run_times": {"this_property": ["Our DFT code, r²SCAN+rVV10 single point with density of states, 2 runs (4 atoms, 10×10×10 k-mesh, 18×18×18 k-mesh for the density of states, spin-polarised): 72 to 73 s each on 16 vCPUs (AMD EPYC).", "Of these, the runs added for the analysis of the shells (methods run: r²SCAN+rVV10) used 19 vCPU-minutes.", "Of these, the runs added for the analysis of the Fermi level (methods run: r²SCAN+rVV10) used 19 vCPU-minutes.", "A calculation may also rest on runs that weren't added for it."]}}